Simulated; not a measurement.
{"formula": "EuBiSb", "space_group": "Cmcm", "property": "electric field gradients and quadrupole couplings", "method": {"name": "r²SCAN+rVV10", "program": "dft", "known_error": "In our tests on 74 crystals, none a known magnet or with a U, 83 quadrupole couplings lay typically 10% from the measured ones, but small ones can be far off, and in four salts with nearly degenerate d orbitals Fe's Mössbauer splittings were mostly 1.6 to 3 times too large."}, "notes": ["The gradients are for atoms at rest. Vzz is the tensor's principal value of largest size. A coupling is the size of eQVzz/h, for the isotope's tabulated quadrupole moment Q (Stone, IAEA, INDC(NDS)-0833, 2021, and for Bi arXiv:2503.19488). The gradients are calculated with harder PAW data than usual, which can change the gradients at elements other than Bi by about a tenth.", "Spin–orbit coupling is left out, which can move the gradients at and beside Eu, Bi and Sb. In our tests it moved some heavy elements' by next to nothing, and Bi's in Bi₂Se₃ by over half.", "We haven't compared a gradient at Eu with measurement, so the known error doesn't cover it.", "The gradients are those of the magnetic state, whose order, uneven filling of the orbitals or slight distortion can give a site a gradient or an asymmetry that the structure's symmetry forbids. Where it makes a site's atoms differ, the largest is given. An NQR line leaves out the hyperfine field of that order, which would split it.", "The remaining notes are on the crystal's structure and ground state.", "r²SCAN can make the volume of a compound of divalent Eu 5% too small."], "caution": "Some of these results are doubtful; see the notes after them.", "structure": {"cell": {"a": 4.705, "b": 17.167, "c": 4.443}, "sites": [["Eu", "4c", 0, 0.0991, 0.25], ["Bi", "4c", 0, 0.7454, 0.25], ["Sb", "4c", 0, 0.4402, 0.25]], "relaxed_in": "r²SCAN+rVV10", "starting_structure": "a calculated one, made by putting other elements into a structure from the Materials Project or the Crystallography Open Database and relaxing it with the learned potential PET-OMat"}, "values": {"sites": {"Eu": {"Vzz_1e21_V_per_m2": 2.03, "asymmetry": 0.78, "isotope": "151Eu", "quadrupole_coupling_size_MHz": 44.4, "highest_NQR_line_MHz": 12.2}, "Bi": {"Vzz_1e21_V_per_m2": -68.5, "asymmetry": 0.04, "Vzz_axis": "along b", "isotope": "209Bi", "quadrupole_coupling_size_MHz": 698, "highest_NQR_line_MHz": 116}, "Sb": {"Vzz_1e21_V_per_m2": -38.4, "asymmetry": 0.39, "isotope": "121Sb", "quadrupole_coupling_size_MHz": 505, "highest_NQR_line_MHz": 147}}}, "ground_state": {"method": "r²SCAN+rVV10", "program": "dft", "energy_above_hull_meV_per_atom": 0, "magnetic_order": "antiferromagnetic"}, "notes_on_the_results": {"notes": ["By Löwdin's projections, Bi's p orbital along the axis of Vzz holds 1.29 electrons, and the two across it 0.98 each on average. These counts move charge from anions to cations, so they compare only between sites with like neighbours, and to about 0.03 electron. In our tests such counts followed large changes of a gradient, but not always those of about 10%.", "At Eu and Sb, a coarser mesh of k-points may change the gradient by up to a quarter, or by 0.04 × 10²¹ V/m² where it is small.", "The remaining notes are on the crystal's structure and ground state.", "r²SCAN puts europium's filled 4f states too high, which often closes a gap. In that functional the crystal's electrons nearly fill whole bands, so the real one may well be a semiconductor.", "r²SCAN+rVV10 can choose the wrong magnetic order in a metal."]}, "run_times": {"this_property": ["r²SCAN+rVV10 single point with electric field gradients, 2 runs (12 atoms, spin-polarised, 800 eV cutoff): 2.6 min (252 k-points) and 9.6 min (490 k-points) on 16 vCPUs (Intel Xeon).", "r²SCAN+rVV10 single point (12 atoms, 288 k-points, spin-polarised): 1.9 min on 16 vCPUs (Intel Xeon).", "Together these used 3.8 vCPU-hours."]}}